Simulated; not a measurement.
{"formula": "Ba2Au6GeSb", "space_group": "C2/m", "property": "electric field gradients and quadrupole couplings", "method": {"name": "r²SCAN", "program": "dft", "known_error": "These runs use's own PAW data, which differ from the ground state's."}, "notes": ["The gradients are for atoms at rest. Vzz is the tensor's principal value of largest size. A coupling is the size of eQVzz/h, for the isotope's tabulated quadrupole moment Q (Stone, IAEA, INDC(NDS)-0833, 2021). A site's number counts its element's sites in the structure's order.", "Spin–orbit coupling is left out, which can move the gradients at and beside Au and Sb. In our tests it moved some heavy elements' by next to nothing, and Bi's in Bi₂Se₃ by over half."], "caution": "Some of these results are doubtful; see the notes after them.", "structure": {"cell": {"a": 13.238, "b": 5.72, "c": 9.145, "beta": 131.89}, "sites": [["Ba", "4i", 0.2443, 0, 0.7068], ["Au", "4i", 0.2475, 0, 0.1019], ["Au", "8j", 0.0056, 0.2509, 0.7713], ["Ge", "2a", 0, 0, 0], ["Sb", "2d", 0, 0.5, 0.5]], "relaxed_in": "r²SCAN", "starting_structure": "a calculated one from the Alexandria database"}, "values": {"sites": {"Ba": {"Vzz_1e21_V_per_m2": 1.22, "asymmetry": 0.4, "isotope": "137Ba", "quadrupole_coupling_size_MHz": 6.99, "highest_NQR_line_MHz": 3.59}, "Au1": {"Vzz_1e21_V_per_m2": -21.7, "asymmetry": 0.35, "Vzz_axis": "at 31° to its shortest bond (to Ge)", "isotope": "197Au", "quadrupole_coupling_size_MHz": 286, "highest_NQR_line_MHz": 146}, "Au2": {"Vzz_1e21_V_per_m2": -14.5, "asymmetry": 0.18, "Vzz_axis": "at 27° to its shortest bond (to Ge)", "isotope": "197Au", "quadrupole_coupling_size_MHz": 192, "highest_NQR_line_MHz": 96.5}, "Ge": {"Vzz_1e21_V_per_m2": 5.25, "asymmetry": 0.91, "isotope": "73Ge", "quadrupole_coupling_size_MHz": 24.9, "highest_NQR_line_MHz": 3.86}, "Sb": {"Vzz_1e21_V_per_m2": 22.8, "asymmetry": 0.63, "isotope": "121Sb", "quadrupole_coupling_size_MHz": 299, "highest_NQR_line_MHz": 84.0}}}, "ground_state": {"method": "r²SCAN", "program": "dft", "energy_above_hull_meV_per_atom": 122, "magnetic_order": "none"}, "notes_on_the_results": {"notes": ["By Löwdin's projections in the DFT code, Au1's d orbitals hold 9.73 electrons, and dxy + dx²−y² − (dxz + dyz)/2 − dz² is +0.04, with z along the axis of Vzz; Au2's d orbitals hold 9.69 electrons, and dxy + dx²−y² − (dxz + dyz)/2 − dz² is +0.07, with z along the axis of Vzz. These counts move charge from anions to cations, so they compare only between sites with like neighbours, and to about 0.03 electron. A positive imbalance makes Vzz more positive, but uneven p orbitals, which aren't counted, often outweigh it.", "The gradient at Au1 and Au2 is less sure than the known error says. Those of linear gold(I) were 11 to 38% too small, and those of square-planar gold(III) up to 1.9 mm/s off, most of all where the measured one is near zero.", "At Ba, Ge and Sb, a coarser mesh of k-points may change the gradient by up to a quarter, or by 0.04 × 10²¹ V/m² where it is small.", "Where the asymmetry is near 1, Vzz's sign and axis say little."]}, "run_times": {"this_property": ["r²SCAN single point with electric field gradients (10 atoms, 1,568 k-points): 98 s on 16 vCPUs (Intel Xeon).", "r²SCAN single point with electric field gradients on a coarser k-mesh as a check (10 atoms, 768 k-points): 59 s on 16 vCPUs (Intel Xeon).", "r²SCAN single point (10 atoms, 360 k-points): 37 s on 16 vCPUs (Intel Xeon).", "Together these used 52 vCPU-minutes."]}}